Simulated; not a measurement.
{"formula": "Rh4Zn3Sn", "space_group": "P4/mmm", "property": "optical response and colour of a metal", "method": {"name": "r²SCAN", "program": "dft", "known_error": "In our tests on 21 metals, its reflectance near 633 nm missed the measured one by 4 percentage points in the median, but by 19 to 28 in copper, TiN and AuAl₂, and in an earlier test by 38 in VN."}, "notes": ["The spectrum is that of independent particles, without local fields or spin–orbit coupling. The free electrons' damping isn't calculated, but taken as 0.1 eV. The transitions between bands are smeared by 0.1 eV, and their lifetimes, which would smooth peaks and dips, are left out.", "A reflectance is a flat surface's at normal incidence, and the colour is that of its mirror reflection in daylight. They and ε are means over polarisations. The film is free-standing and has that mean ε, and the sunlight is AM1.5G. The sphere is far smaller than the wavelength, and a value for a range is a mean over photon energy.", "The lowest plasmon is taken as the first energy at which ε₁ rises through zero with an ε₂ under 2, or under 5 if that zero is sharp. The strongest peak of energy loss can lie far higher. Over 8 eV ε₁ often grazes zero, so the plasmon can be many eV wide, and another zero could have counted. Its energy hasn't been tested against measurement."], "values": {"unscreened_plasma_energy_of_free_electrons_eV": 5.59, "least_unscreened_plasma_energy_over_polarisations_eV": 5.53, "polarisation_of_plasmon_and_onset": "none, as they are those of the mean ε", "lowest_plasmon_eV": 18.37, "interband_onset_eV": null, "reflectance_percent": {"450 nm": 51, "550 nm": 53, "633 nm": 51, "650 nm": 51}, "permittivity_at_633_nm": {"ε1": 1.2, "ε2": 18}, "interband_ε2": {"0.5 eV": 16, "0.75 eV": 16, "1 eV": 17, "1.25 eV": 17, "1.5 eV": 18, "2 eV": 18, "3 eV": 11, "5 eV": 4.1}, "colour_CIELAB": {"L*": 77, "a*": -1, "b*": 1, "C*": 2}, "sunlight_absorbed_by_an_opaque_piece_percent": 43, "daylight_through_a_10_nm_film_percent": 25, "width_of_hyperbolic_range_eV": 0.0, "absorption_of_a_small_sphere_in_water_um2_per_um3": {"400 to 700 nm": 17, "700 to 1350 nm": 7.2}, "mean_interband_ε2_from_800_to_2500_nm": 17}, "structure": {"cell": {"a": 4.308, "c": 6.068}, "sites": [["Rh", "4i", 0, 0.5, 0.244], ["Zn", "1a", 0, 0, 0], ["Zn", "1b", 0, 0, 0.5], ["Zn", "1c", 0.5, 0.5, 0], ["Sn", "1d", 0.5, 0.5, 0.5]], "relaxed_in": "r²SCAN", "starting_structure": "a calculated one from the Open Quantum Materials Database"}, "ground_state": {"method": "r²SCAN", "program": "dft", "energy_above_hull_meV_per_atom": 0, "magnetic_order": "none"}, "notes_on_the_results": {"notes": ["The free electrons' plasma energy is 5.59 eV (5.6 across c and 5.5 along c). The mean ε₁ first rises through zero at 1.55 eV, but with an ε₂ of 19 that is too damped to count as a plasmon. The lowest zero that is sharp, or has little loss, is the plasmon at 18.37 eV.", "Up to 8 eV, the mean ε₂ of the transitions between bands has a local peak of 8.9 at 6.0 eV. It is already over 1 at 0.3 eV, the lowest energy that is looked at, so no onset is given. A clear window, in which it stays under 1 just above the plasmon, is looked for only where the plasmon lies under 5 eV.", "Between 0.5 and 5 eV, a small sphere of it in water absorbs with its most prominent peak at 4.28 eV, where its cross-section for each volume is 63 μm² per μm³ and ε is −0.50 + 5.5i for the polarisation that absorbs most. The sphere's plasmon needs ε₁ near −3.5 and a small ε₂.", "From 1.44 eV to 1.59 eV, ε₁ is negative for one polarisation and positive for another, and that is the widest of several such stretches. But to count as hyperbolic it has to be larger in size than ε₂ in both, and no such range is 0.05 eV wide. Within that stretch it comes nearest at 1.52 eV, where ε is −0.47 + 19i across c and 0.48 + 19i along c."]}, "run_times": {"this_property": ["r²SCAN single point with independent-particle optics (8 atoms, 490 k-points, 245-point k-mesh for the optics, 116 bands, k·p interpolation between the k-points): 78 s on 4 vCPUs (AMD EPYC)."]}}